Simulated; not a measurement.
{"formula": "La2Rh", "space_group": "Pnma", "property": "relaxed structure and formation energy", "method": {"name": "r²SCAN", "program": "dft", "known_error": "On alloys and other crystals with few anions or none in our tests, it missed measured formation enthalpies by 0.05 eV per atom and volumes by 1.5% on average. Its competing phases and elements may have used any of our builds. Put on one zero, their energies agreed within 0.13 meV per atom in nine of ten, but about one magnetic run in fifty ended in another state."}, "notes": ["The hull is built from a list of measured and predicted phases of these elements, in the same method. Most of those were relaxed by a learned potential and then loosely by DFT, which in a few left the potential's cell as it was.", "In our tests the cohesive energies of 22 transition metals missed by 0.4 eV per atom on average, and a compound carries its elements' errors in proportion.", "The states at the Fermi level are averaged over about 0.1 eV.", "A label such as La1 counts that element's sites, in the structure's order.", "The formation energy is relative to double hcp La and fcc Rh."], "structure": {"cell": {"a": 7.273, "b": 5.415, "c": 8.667}, "sites": [["La", "4c", 0.0124, 0.25, 0.162], ["La", "4c", 0.1269, 0.25, 0.6075], ["Rh", "4c", 0.2518, 0.25, 0.9463]], "relaxed_in": "r²SCAN", "before_relaxation": {"source": "a calculated one from the Alexandria database", "space_group": "Pnma", "cell": {"a": 7.331, "b": 5.304, "c": 8.771}, "sites": [["La", "4c", 0.0062, 0.25, 0.1631], ["La", "4c", 0.1317, 0.25, 0.6045], ["Rh", "4c", 0.2519, 0.25, 0.9422]]}}, "values": {"formation_energy_eV_per_atom": -0.611, "energy_above_hull_meV_per_atom": 4, "cohesive_energy_eV_per_atom": 5.05, "band_gap_eV": 0.0, "states_at_fermi_level_per_eV_per_atom": 0.8, "unenhanced_sommerfeld_coefficient_mJ_per_K2_per_mol_of_atoms": 1.89, "density_g_per_cm3": 7.41, "volume_Å3_per_atom": 28.45, "magnetic_order": "none", "dimensions_of_bonding": 3, "is_polar": false, "nearest_neighbours_Å": {"La–Rh": 2.55}, "neighbours": {"La1": "3 Rh (1 at 2.55 and 2 at 3.45 Å) and 10 La at 3.51 to 3.95 Å [1 more Rh at 3.89 Å]", "La2": "4 Rh (1 at 2.77, 1 at 3.07 and 2 at 3.17 Å) and 8 La at 3.51 to 3.95 Å", "Rh": "7 La at 2.55 to 3.45 Å"}, "lowest_mixture_of_other_formulas": [{"formula": "La7Rh3", "space_group": "P6_3mc", "share_of_atoms": 0.556, "formation_energy_eV_per_atom": -0.572, "structure_is_from": "the Materials Project"}, {"formula": "La5Rh3", "space_group": "P-1", "share_of_atoms": 0.444, "formation_energy_eV_per_atom": -0.67, "structure_is_from": "Alexandria"}], "energy_above_that_mixture_meV_per_atom": 4}, "notes_on_the_results": {"notes": ["DFT reaches this structure both by itself and after a learned potential has taken the relaxation's first steps. No distortion of lower symmetry was looked for, except any that an order of spins or orbitals brings, so the crystal may be unstable against one.", "Another structure of this formula, one from Alexandria in space group R-3m, lies 11 meV per atom above the crystal.", "No lower state came from starting with parallel or opposed spins."]}, "run_times": {"relaxation_and_ground_state": ["The learned potential PET-MAD, first guess at the structure, which DFT may not use (12 atoms): 13 s on 4 vCPUs (AMD EPYC).", "r²SCAN single point, 17 runs (12 atoms): from 16 s (36 k-points, spin-polarised) to 92 s (96 k-points, spin-polarised, light settings) on 4 vCPUs, summing to 16 min.", "r²SCAN single point, 5 runs (12 atoms): from 13 s (280 k-points) to 19 s (96 k-points, spin-polarised, light settings) on 16 vCPUs (Intel Xeon), summing to 78 s.", "r²SCAN relaxation, 3 runs (12 atoms): from 9 s (54 k-points, 6 steps) to 16 s (120 k-points, 7 steps) on 16 vCPUs (Intel Xeon), summing to 37 s.", "r²SCAN single point with band energies (12 atoms, 144 k-points, bands at 150 k-points): 27 s on 16 vCPUs (Intel Xeon).", "Together these used 1.7 vCPU-hours."]}}